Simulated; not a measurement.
{"material": "P6₃/mmc Sr(0001) on Fd-3m ZrMo₂(100)", "family": "joints between two conductors", "design": {"substrate": "ZrMo2", "film": "Sr", "fit": 1}, "method": "One abrupt interface between two stoichiometric slabs in vacuum, at 0 K, with the film strained to the substrate. Indices are on the axes of each space group's standard setting. Each crystal was relaxed beforehand in r²SCAN+rVV10 in VASP. The learned potential PET-MAD ranked its faces and endings, and with D3 chose the arrangement, and but for magnetic metals and some other magnets set the film's thinning and inner displacements and each slab's far face, which DFT holds as they are. r²SCAN+rVV10 in our DFT code (PAW, 480 eV, dipole correction) relaxed up to 6 Å on each side of the interface, and the same atoms of each slab alone, for up to three pairs of endings. The values are those of the pair with the highest work of separation less the cost of its two cuts, which is the potential's less what the bare slabs gain in DFT.", "check_against_measurements": {"summary": "The works were compared with published values for 30 pairs. The 6 pairs of solid elements, whose values rest on estimated surface energies, were 0.27 J/m² off (root mean square), but the 24 of a metal on a carbide, nitride or boride, mostly measured as liquid drops and then raised by 28% (the median by which the solid metals' calculated surface energies exceed their liquids' measured surface tensions), were 1.3 J/m² too high on average, and their differences hardly beat predicting none (1.15 against 1.26 J/m²). The work functions of 41 faces, nearly all of elements, were 0.31 eV off, and 0.11 eV too low on average. Works between other compounds, and the distance, are unchecked. About a fifth of the library was added after this comparison: most of its magnets, ordered alloys and semimetals, every crystal of over 24 atoms, and those with Pr, Nd or a noble gas.", "properties": {"work of separation": {"bar": "missed, with an error in a change of 1.18 J/m², against a bar of 0.45 and 1.44 for predicting no change", "least_change_taken_as_resolved": "1.45 J/m²"}, "contact potential": {"bar": "missed, with an error in a change of 0.41 eV, against a bar of 0.30 and 0.82 for predicting no change", "least_change_taken_as_resolved": "0.45 eV"}}}, "warnings": ["Nothing tests how far the two crystals would react in time, or whether this interface could be grown. Other faces, endings or oxygen contents can give very different values."], "caution": "Some of these results are doubtful; see the notes after them.", "substrate": {"formula": "ZrMo2", "space_group": "Fd-3m", "lattice_lengths_A": [7.587, 7.587, 7.587], "face": "(100)", "cells_in_the_ending": 1, "outer_planes_before_relaxing": "Mo₂, Zr at 0.9 Å, Mo₂ at 1.9 Å, Zr at 2.8 Å", "on_the_relaxed_bare_face": "each element's outermost atom lies at a depth of 0.0 Å for Mo and 0.9 Å for Zr", "bare_work_function_eV": 3.91}, "film": {"formula": "Sr", "space_group": "P6_3/mmc", "lattice_lengths_A": [4.275, 4.275, 7.102], "face": "(0001)", "cells_in_the_ending": 1, "outer_planes_before_relaxing": "Sr, Sr at 3.6 Å", "note": "The lattice lengths are the unstrained crystal's, and the bare levels the strained film's.", "bare_work_function_eV": 2.78}, "fit": "9 cells of Sr(0001) on 5 of ZrMo₂(100), with [1-100] along [001], in 143.9 Å² and 141 atoms; the film is strained by +2.5% and −1.4% in the plane and −0.2% along its normal", "values": {"work_of_separation_J_per_m2": 2.08, "shortest_distance_across_A": 3.21, "contact_potential_eV": -1.13}, "standard_errors": {}, "definitions": {"work_of_separation_J_per_m2": "The energy to part the interface into two relaxed slabs, with the film still strained.", "shortest_distance_across_A": "The shortest distance between an atom of the substrate and one of the film.", "contact_potential_eV": "The film's work function less the substrate's, on the bare faces that join."}, "search": ["the learned potential PET-MAD, with D3's dispersion, relaxed 32 placings of 2 pairs of endings, and has a work of separation of 1.99 J/m² for this one", "ZrMo₂ ends, before relaxing and in one cell of its face, in Mo₂, Zr at 0.9 Å, Mo₂ at 1.9 Å, Zr at 2.8 Å", "Sr ends, before relaxing and in one cell of its face, in Sr, Sr at 3.6 Å"], "other_endings": ["in the same DFT with ZrMo₂ ending in Zr, Mo₂ at 0.9 Å, Zr at 1.9 Å, Mo₂ at 2.8 Å, which ranks 0.29 J/m² behind: contact potential −0.73 eV and work of separation 1.77 J/m², with a bare work function of 3.51 eV for ZrMo₂ and Sr–Mo nearest across (its joined cell's furthest atom, of Sr, moved 0.65 Å)"], "bonding": "shortest distance across 3.21 Å (Sr–Mo, the film's atom first); contacts within 1.17 times their covalent radii and 0.7 Å of both atoms' shortest: Sr–Mo 27.1 per nm² at 3.21–3.81 Å, Sr–Zr 6.9 per nm² at 3.49–3.84 Å", "structure": {"cell_A": [[5.365, 5.365, 0.0], [-16.094, 10.73, 0.0], [0.0, 0.0, 38.4]], "symbols": "Zr Mo Mo Zr Mo Mo Zr Mo Mo Zr Mo Mo Zr Mo Mo Zr Mo Mo Zr Mo Mo Zr Mo Mo Zr Mo Mo Zr Mo Mo Zr Mo Mo Zr Mo Mo Zr Mo Mo Zr Mo Mo Zr Mo Mo Zr Mo Mo Zr Mo Mo Zr Mo Mo Zr Mo Mo Zr Mo Mo Zr Mo Mo Zr Mo Mo Zr Mo Mo Zr Mo Mo Zr Mo Mo Zr Mo Mo Zr Mo Mo Zr Mo Mo Zr Mo Mo Zr Mo Mo Zr Mo Mo Zr Mo Mo Zr Mo Mo Zr Mo Mo Zr Mo Mo Sr Sr Sr Sr Sr Sr Sr Sr Sr Sr Sr Sr Sr Sr Sr Sr Sr Sr Sr Sr Sr Sr Sr Sr Sr Sr Sr Sr Sr Sr Sr Sr Sr Sr Sr Sr", "substrate_atoms": 105, "positions_from_the_learned_potential_A": [[-10.69, 13.42, 6.75], [-8.04, 11.98, 7.52], [-13.39, 9.48, 7.52], [-10.72, 10.73, 8.4], [-9.38, 13.41, 9.34], [-12.06, 8.05, 9.32], [-8.04, 10.73, 10.26], [-10.73, 14.75, 11.19], [-10.73, 12.06, 11.19], [-8.05, 13.41, 12.14], [-6.71, 10.73, 13.09], [-9.39, 10.73, 13.09], [-10.74, 13.41, 14.05], [-8.07, 12.07, 15.02], [-13.44, 9.37, 14.99], [-10.73, 10.7, 15.89], [-9.43, 13.39, 16.92], [-6.76, 13.4, 16.87], [-8.04, 10.7, 17.87], [-10.79, 15.01, 18.57], [-10.69, 11.82, 18.56], [-5.32, 8.05, 6.75], [-2.68, 6.61, 7.52], [-2.66, 9.48, 7.52], [-5.35, 5.36, 8.4], [-4.01, 8.05, 9.34], [-1.33, 8.05, 9.32], [-2.68, 5.37, 10.26], [-5.36, 9.39, 11.19], [-5.36, 6.7, 11.19], [-2.68, 8.05, 12.14], [-1.34, 5.36, 13.09], [-4.02, 5.36, 13.09], [-5.37, 8.06, 14.04], [-2.68, 6.72, 14.99], [-2.69, 9.37, 14.99], [-5.37, 5.37, 15.87], [-4.02, 8.05, 16.89], [-1.35, 8.05, 16.89], [-2.68, 5.38, 17.71], [-5.36, 9.59, 18.61], [-5.24, 6.6, 18.55], [-10.69, 8.05, 6.75], [-8.04, 6.61, 7.52], [-8.03, 9.48, 7.52], [-5.35, 10.73, 8.4], [-9.38, 8.05, 9.34], [-6.7, 8.05, 9.32], [-8.04, 5.37, 10.26], [-10.73, 9.39, 11.19], [-5.36, 12.06, 11.19], [-8.05, 8.05, 12.14], [-6.71, 5.36, 13.09], [-4.02, 10.73, 13.09], [-10.74, 8.05, 14.04], [-8.04, 6.71, 14.98], [-8.04, 9.4, 15.01], [-5.38, 10.75, 15.9], [-9.35, 8.04, 16.87], [-6.69, 8.06, 16.89], [-8.05, 5.37, 17.69], [-10.77, 9.34, 18.6], [-5.34, 12.03, 18.64], [0.04, 2.69, 6.75], [-13.4, 11.98, 7.52], [2.7, 4.12, 7.52], [-16.08, 10.73, 8.4], [1.35, 2.68, 9.34], [-12.06, 13.41, 9.32], [-13.41, 10.73, 10.26], [0.0, 4.03, 11.19], [0.0, 1.33, 11.19], [2.68, 2.68, 12.14], [-12.07, 10.73, 13.09], [-14.75, 10.73, 13.09], [-0.0, 2.69, 14.05], [-13.4, 12.08, 14.99], [2.69, 4.03, 15.02], [-0.02, 0.03, 15.9], [1.38, 2.69, 16.88], [-12.05, 13.42, 16.91], [-13.42, 10.73, 17.7], [-0.04, 4.04, 18.62], [0.02, 1.36, 18.62], [0.04, 8.05, 6.75], [2.69, 6.61, 7.52], [-2.66, 4.12, 7.52], [0.01, 5.36, 8.4], [-4.01, 2.68, 9.34], [-1.33, 2.68, 9.32], [2.69, 5.37, 10.26], [-5.36, 4.03, 11.19], [0.0, 6.7, 11.19], [-2.68, 2.68, 12.14], [4.02, 5.36, 13.09], [1.34, 5.36, 13.09], [-0.0, 8.04, 14.04], [2.67, 6.7, 15.01], [-2.7, 4.02, 14.99], [0.0, 5.35, 15.9], [1.32, 8.04, 16.9], [-1.39, 2.69, 16.87], [2.67, 5.39, 17.87], [-5.5, 4.16, 18.53], [-0.02, 6.5, 18.6], [-0.16, 7.67, 31.65], [-2.61, 8.2, 28.21], [-0.16, 7.7, 24.69], [-2.66, 8.12, 20.38], [-3.14, 10.65, 31.65], [-5.59, 11.18, 28.21], [-3.11, 10.64, 24.7], [-5.79, 10.95, 21.57], [-4.33, 6.48, 31.65], [-6.78, 7.0, 28.21], [-4.32, 6.49, 24.3], [-7.72, 7.52, 20.38], [-11.49, 8.27, 31.65], [-8.57, 14.16, 28.21], [-11.49, 8.22, 24.84], [-8.32, 13.72, 20.35], [-7.31, 9.46, 31.65], [-9.76, 9.98, 28.21], [-7.42, 9.41, 24.83], [-10.26, 10.27, 21.56], [-14.47, 11.25, 31.65], [-0.82, 1.04, 28.21], [-14.2, 11.35, 24.68], [-0.59, 0.4, 21.55], [-10.29, 12.44, 31.65], [-12.74, 12.97, 28.21], [-10.19, 12.68, 24.69], [-13.19, 13.1, 20.34], [-1.35, 3.5, 31.65], [-3.8, 4.02, 28.21], [-1.38, 3.4, 24.78], [-3.07, 3.21, 20.39], [2.82, 4.69, 31.65], [0.37, 5.22, 28.21], [2.8, 4.69, 24.87], [0.33, 5.14, 21.56]], "relaxed_positions_A": [[-10.69, 13.42, 6.75], [-8.04, 11.98, 7.52], [-13.39, 9.48, 7.52], [-10.72, 10.73, 8.4], [-9.38, 13.41, 9.34], [-12.06, 8.05, 9.32], [-8.04, 10.73, 10.26], [-10.73, 14.75, 11.19], [-10.73, 12.06, 11.19], [-8.05, 13.41, 12.14], [-6.71, 10.73, 13.09], [-9.39, 10.73, 13.09], [-10.73, 13.41, 14.03], [-8.05, 12.07, 14.99], [-13.42, 9.38, 14.99], [-10.73, 10.71, 15.89], [-9.4, 13.4, 16.92], [-6.75, 13.4, 16.89], [-8.03, 10.69, 17.83], [-10.76, 15.0, 18.61], [-10.71, 11.82, 18.61], [-5.32, 8.05, 6.75], [-2.68, 6.61, 7.52], [-2.66, 9.48, 7.52], [-5.35, 5.36, 8.4], [-4.01, 8.05, 9.34], [-1.33, 8.05, 9.32], [-2.68, 5.37, 10.26], [-5.36, 9.39, 11.19], [-5.36, 6.7, 11.19], [-2.68, 8.05, 12.14], [-1.34, 5.36, 13.09], [-4.02, 5.36, 13.09], [-5.36, 8.05, 14.02], [-2.68, 6.72, 15.0], [-2.67, 9.39, 14.99], [-5.35, 5.39, 15.9], [-3.98, 8.08, 16.92], [-1.33, 8.08, 16.93], [-2.68, 5.41, 17.81], [-5.26, 9.54, 18.66], [-5.28, 6.62, 18.73], [-10.69, 8.05, 6.75], [-8.04, 6.61, 7.52], [-8.03, 9.48, 7.52], [-5.35, 10.73, 8.4], [-9.38, 8.05, 9.34], [-6.7, 8.05, 9.32], [-8.04, 5.37, 10.26], [-10.73, 9.39, 11.19], [-5.36, 12.06, 11.19], [-8.05, 8.05, 12.14], [-6.71, 5.36, 13.09], [-4.02, 10.73, 13.09], [-10.73, 8.04, 14.02], [-8.04, 6.71, 14.97], [-8.04, 9.39, 14.99], [-5.36, 10.73, 15.89], [-9.35, 8.04, 16.88], [-6.71, 8.05, 16.9], [-8.02, 5.4, 17.76], [-10.74, 9.46, 18.65], [-5.41, 11.98, 18.62], [0.04, 2.69, 6.75], [-13.4, 11.98, 7.52], [2.7, 4.12, 7.52], [-16.08, 10.73, 8.4], [1.35, 2.68, 9.34], [-12.06, 13.41, 9.32], [-13.41, 10.73, 10.26], [0.0, 4.03, 11.19], [0.0, 1.33, 11.19], [2.68, 2.68, 12.14], [-12.07, 10.73, 13.09], [-14.75, 10.73, 13.09], [-0.0, 2.69, 14.02], [-13.41, 12.07, 14.98], [2.69, 4.03, 14.99], [-0.01, 0.01, 15.89], [1.39, 2.68, 16.89], [-12.07, 13.41, 16.92], [-13.42, 10.72, 17.76], [-0.01, 4.1, 18.65], [-0.02, 1.29, 18.64], [0.04, 8.05, 6.75], [2.69, 6.61, 7.52], [-2.66, 4.12, 7.52], [0.01, 5.36, 8.4], [-4.01, 2.68, 9.34], [-1.33, 2.68, 9.32], [2.69, 5.37, 10.26], [-5.36, 4.03, 11.19], [0.0, 6.7, 11.19], [-2.68, 2.68, 12.14], [4.02, 5.36, 13.09], [1.34, 5.36, 13.09], [0.0, 8.05, 14.03], [2.67, 6.71, 15.0], [-2.69, 4.03, 14.99], [-0.0, 5.37, 15.9], [1.33, 8.07, 16.94], [-1.4, 2.7, 16.89], [2.68, 5.37, 17.84], [-5.36, 4.32, 18.66], [0.02, 6.49, 18.62], [-0.21, 7.7, 31.87], [-2.66, 8.23, 28.43], [-0.41, 7.62, 24.83], [-2.44, 8.26, 20.37], [-3.19, 10.68, 31.87], [-5.64, 11.21, 28.43], [-3.25, 10.5, 24.89], [-5.67, 10.82, 21.63], [-4.38, 6.51, 31.87], [-6.83, 7.04, 28.43], [-4.92, 5.99, 22.47], [-8.01, 7.82, 20.27], [-11.54, 8.3, 31.87], [-8.62, 14.19, 28.43], [-11.55, 8.16, 24.93], [-8.2, 13.55, 20.31], [-7.36, 9.49, 31.87], [-9.81, 10.02, 28.43], [-7.48, 9.28, 24.9], [-10.51, 10.48, 21.71], [-14.52, 11.28, 31.87], [-0.87, 1.07, 28.43], [-14.25, 11.41, 24.9], [-0.37, 0.11, 21.7], [-10.34, 12.47, 31.87], [-12.79, 13.0, 28.43], [-10.24, 12.72, 24.91], [-13.32, 13.19, 20.3], [-1.4, 3.53, 31.87], [-3.85, 4.06, 28.43], [-1.62, 3.44, 24.85], [-2.83, 2.87, 20.31], [2.77, 4.72, 31.87], [0.32, 5.25, 28.43], [2.67, 4.75, 25.04], [0.28, 5.15, 21.67]], "largest_force_eV_per_A": 0.164}, "notes_on_the_results": {"warnings": ["The joined cell has rearranged, moving an atom of Sr in Sr by 2.6 Å, and another search could end elsewhere.", "In the joined cell, through much of the slab of Sr, some distances between neighbours have changed by about 0.5 Å beyond any strain, so it may no longer have the structure that is named.", "Relaxation hadn't settled in the joined cell (0.16 eV/Å)."]}, "run_times": ["structure search with the learned potential PET-MAD and D3 (141 atoms): 289 s on 16 vCPUs (AMD EPYC).", "r²SCAN+rVV10 relaxation of a slab in our DFT code, 4 runs (36 to 141 atoms): 86 to 6,934 s each on 16 vCPUs (AMD EPYC, Intel Xeon).", "r²SCAN+rVV10 single point of a slab in our DFT code, 2 runs (36 to 141 atoms): 109 to 2,454 s each on 16 vCPUs (AMD EPYC, Intel Xeon).", "r²SCAN+rVV10 relaxation of a slab in our DFT code, 3 runs (105 to 141 atoms): 595 to 1,157 s each on 16 vCPUs (AMD EPYC).", "r²SCAN+rVV10 single point of a slab in our DFT code, 3 runs (105 to 141 atoms): 174 to 449 s each on 16 vCPUs (AMD EPYC)."]}